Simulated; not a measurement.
{"formula": "Rb2Pt3S4", "space_group": "Fmmm", "property": "phonon spectrum", "method": {"name": "harmonic phonons by finite displacements in r²SCAN+rVV10", "program": "The DFT code for the forces and phonopy 4.13 for the dynamical matrices, with our own scripts for the force constants, their interpolation and the sums", "known_error": "In our tests of r²SCAN on insulators without moments, the highest optical frequency at Γ, without any longitudinal shift, was typically 1.3% from the measured one (91 crystals) and the entropy at 298 K 1.2% (62), with nine in ten within about 6 and 4%, but one soft polar mode was 30% too low. Those tests had phonopy's usual interpolation, and not this one, which hasn't been tested against measurement. It's least sure for the softest sound waves, which it can make too stiff or too soft, and so for the displacements, above all in layers, chains or molecules."}, "notes": ["The force constants are from frozen waves at 5 distinct wavevectors, on a superlattice that is at least 12 Å across.", "The LO–TO splitting is from Born charges and ε∞ found by perturbation theory with r²SCAN.", "The sums over the modes are given whether or not the crystal survives to each temperature, and leave out anharmonicity and thermal expansion.", "An instability between the calculated wavevectors could be missed, as could a weak one to a uniform strain.", "The Debye temperature is that of a Debye spectrum with the same mean frequency, and can lie far from the usual one, which rests on the sound waves.", "Wavevectors q are in the reciprocal axes of the conventional cell. After ≡ comes the shortest equivalent one.", "The values leave out spin–orbit coupling.", "The remaining notes are on the crystal's structure and ground state.", "The gap in r²SCAN+rVV10 is typically 20 to 30% too narrow, by our tests."], "values": {"has_imaginary_modes": false, "highest_frequency_cm-1": 393, "optical_frequencies_at_gamma_cm-1": [58, 62, 65, 68, 70, 71, 86, 104, 106, 120, 120, 176, 258, 258, 262, 265, 271, 283, 283, 297, 304, 316, 324, 393], "frequencies_at_zone_boundary_cm-1": {"q = (0, 0, 1)": [17, 27, 37, 54, 62, 64, 64, 72, 74, 89, 105, 107, 120, 121, 177, 257, 265, 266, 269, 274, 285, 286, 298, 301, 321, 321, 391], "q = (0, 1, 0)": [29, 53, 53, 56, 62, 68, 70, 73, 84, 87, 89, 91, 99, 102, 155, 248, 256, 256, 274, 280, 294, 300, 307, 310, 324, 356, 376], "q = (1, 0, 0) ≡ (0, 1, 1)": [30, 40, 53, 54, 62, 68, 72, 73, 73, 88, 89, 93, 96, 98, 155, 247, 252, 254, 273, 281, 284, 296, 310, 312, 323, 359, 374], "q = (1/2, 1/2, 1/2)": [33, 46, 56, 57, 60, 63, 68, 76, 80, 88, 89, 91, 99, 102, 150, 246, 248, 259, 276, 281, 285, 299, 312, 314, 318, 358, 374]}, "dispersion_cm-1": {"(ζ, 0, 0)": {"ζ = 0": [0, 0, 0, 58, 64, 68, 70, 71, 73, 86, 104, 106, 120, 120, 176, 258, 258, 262, 265, 271, 283, 290, 297, 304, 316, 324, 393], "ζ = 1/2*": [34, 36, 55, 56, 65, 66, 69, 74, 75, 80, 89, 92, 97, 121, 144, 244, 247, 258, 279, 282, 288, 293, 309, 317, 320, 354, 376], "ζ = 1": [30, 40, 53, 54, 62, 68, 72, 73, 73, 88, 89, 93, 96, 98, 155, 247, 252, 254, 273, 281, 284, 296, 310, 312, 323, 359, 374]}, "(0, ζ, 0)": {"ζ = 0": [0, 0, 0, 58, 62, 65, 68, 70, 83, 86, 104, 106, 120, 120, 176, 258, 258, 262, 265, 271, 283, 291, 297, 304, 316, 324, 393], "ζ = 1/2*": [18, 24, 50, 56, 59, 66, 70, 71, 80, 86, 93, 103, 109, 117, 166, 249, 257, 260, 270, 281, 292, 293, 301, 304, 324, 335, 387], "ζ = 1": [29, 53, 53, 56, 62, 68, 70, 73, 84, 87, 89, 91, 99, 102, 155, 248, 256, 256, 274, 280, 294, 300, 307, 310, 324, 356, 376]}, "(0, 0, ζ)": {"ζ = 0": [0, 0, 0, 58, 62, 65, 70, 71, 82, 86, 105, 106, 120, 120, 176, 258, 259, 265, 271, 273, 283, 283, 297, 304, 316, 324, 393], "ζ = 1/2*": [10, 17, 27, 57, 59, 64, 69, 73, 76, 88, 106, 107, 120, 121, 177, 258, 263, 265, 269, 273, 284, 285, 298, 302, 318, 323, 391], "ζ = 1": [17, 27, 37, 54, 62, 64, 64, 72, 74, 89, 105, 107, 120, 121, 177, 257, 265, 266, 269, 274, 285, 286, 298, 301, 321, 321, 391]}}, "density_of_states": {"bin_width_cm-1": 20, "percent_of_modes": [1, 5, 9, 18, 11, 7, 1, 2, 1, 0, 0, 0, 10, 5, 12, 7, 4, 2, 2, 2]}, "mean_frequency_cm-1": 175, "mean_frequency_by_element_cm-1": {"Rb": 67, "Pt": 114, "S": 275}, "debye_temperature_of_the_mean_frequency_K": 336, "widest_gap_cm-1": 67, "branch_groups": [{"branches": 15, "range_cm-1": [0, 177], "kinetic_energy_percent": {"Pt": 51, "Rb": 40}}, {"branches": 12, "range_cm-1": [244, 393], "kinetic_energy_percent": {"S": 89, "Pt": 11}}], "zero_point_energy_meV_per_atom": 32.5, "vibrational_free_energy_meV_per_atom": {"50 K": 31, "100 K": 25, "200 K": 2, "298 K": -31, "600 K": -175, "1000 K": -426}, "vibrational_entropy_J_per_K_mol_atoms": {"50 K": 6.8, "100 K": 15.3, "200 K": 28.1, "298 K": 37.0, "600 K": 53.7, "1000 K": 66.2}, "isochoric_heat_capacity_J_per_K_mol_atoms": {"50 K": 9.5, "100 K": 15.4, "200 K": 21.1, "298 K": 23.0, "600 K": 24.4, "1000 K": 24.8}, "isochoric_specific_heat_at_298_K_J_per_g_K": 0.234, "mean_on_site_force_constant_N_per_m": {"Rb": 24, "Pt": 215, "S": 155}, "rms_displacement_along_one_axis_at_298_K_Å": {"Rb": 0.16, "Pt": 0.117, "S": 0.127}, "rms_displacement_along_one_axis_at_0_K_Å": {"Rb": 0.056, "Pt": 0.035, "S": 0.051}, "rms_displacement_by_axis_at_298_K_Å": {"Rb": {"a": 0.166, "b": 0.167, "c": 0.146}, "Pt": {"a": 0.117, "b": 0.105, "c": 0.127}, "S": {"a": 0.134, "b": 0.122, "c": 0.124}}}, "structure": {"cell": {"a": 6.344, "b": 10.894, "c": 12.715}, "sites": [["Rb", "8i", 0, 0, 0.3479], ["Pt", "4a", 0, 0, 0], ["Pt", "8e", 0.25, 0.25, 0], ["S", "16m", 0, 0.1671, 0.1172]], "relaxed_in": "r²SCAN+rVV10", "starting_structure": "a measured one from the Crystallography Open Database"}, "ground_state": {"method": "r²SCAN+rVV10", "program": "dft", "energy_above_hull_meV_per_atom": 16, "magnetic_order": "none"}, "notes_on_the_results": {"notes": ["For the interpolation, each force constant, apart from the dipoles' part, which is summed by Ewald's method, is shared among its pair's periodic images, with weights that fall as the seventh power of their distance, and the shares are then adjusted to meet Born and Huang's conditions of rotational invariance and zero stress. That leaves the modes at the superlattice's own wavevectors as they were calculated.", "The optical frequencies at Γ are without the shift of the longitudinal modes, which takes none above the highest.", "The zone's boundary is listed only where a wave doubles the cell. The softest mode there has 76% of its kinetic energy on Pt and 16% on S, and moves the atoms mostly along a.", "The dispersion's lines are in the reciprocal axes of the conventional cell, and run from Γ up to the wave that doubles the primitive cell. A point with * is interpolated, which is least sure for the lowest branches, and can make a real mode imaginary, or an imaginary one real. At ζ = 0 the longitudinal modes have their shift for that direction."]}, "run_times": {"this_property": ["r²SCAN+rVV10 single point (9 atoms, 128 k-points): 11 s on 4 vCPUs (AMD EPYC).", "r²SCAN+rVV10 single point, 43 runs: from 6 s (9 atoms, 128 k-points) to 19 s (18 atoms, 64 k-points) on 16 vCPUs, summing to 10 min.", "r²SCAN DFPT permittivity and Born charges with their ground state (9 atoms, 105 k-points, further k-points of its own for the field's response): 19 s on 16 vCPUs (AMD EPYC).", "phonopy, phonon spectrum and thermal properties from given force constants (9 atoms): 3 s on 4 vCPUs (Intel Xeon).", "phonopy, phonon spectrum and thermal properties from given force constants (9 atoms): 11 s on 1 vCPU (Intel Xeon).", "phonopy, phonon density of states from given force constants (9 atoms): 4 s on 1 vCPU (Intel Xeon).", "phonopy, phonon dispersion from given force constants (9 atoms): 1 s on 1 vCPU (Intel Xeon).", "Together these used 2.8 vCPU-hours."]}}